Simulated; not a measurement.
{"formula": "BaNi3As2", "space_group": "C2/m", "property": "plasma frequency and Fermi velocity", "method": {"name": "r²SCAN", "program": "The DFT code and BoltzTraP2 26.3.1", "known_error": "In our tests on 28 metals, its plasma frequencies missed the measured ones by 13% in the median and were mostly too high, most of all in the magnets Fe and FeSn, at 1.7 and 2.6 times the measured."}, "notes": ["BoltzTraP2 interpolated the bands from 2118 irreducible k-points. The sums over the Fermi surface are at 300 K, without spin–orbit coupling. The plasma frequency is Drude's, unscreened. All electrons are taken to have one mean free path λ, which isn't calculated. Correlations that make electrons heavier are left out."], "structure": {"cell": {"a": 15.201, "b": 3.904, "c": 7.89, "beta": 112.95}, "sites": [["Ba", "4i", 0.1425, 0, 0.0573], ["Ni", "4i", 0.0459, 0, 0.4042], ["Ni", "4i", 0.3111, 0, 0.5443], ["Ni", "4i", 0.4132, 0, 0.3677], ["As", "4i", 0.1889, 0, 0.6574], ["As", "4i", 0.4715, 0, 0.7561]], "relaxed_in": "r²SCAN", "starting_structure": "a calculated one from the Alexandria database"}, "values": {"plasma_frequency_eV": 2.82, "rms_fermi_velocity_1e5_m_per_s": 2.58, "resistivity_times_mean_free_path_1e-16_ohm_m2": 17.4, "lowest_plasma_frequency_eV": 1.7, "highest_plasma_frequency_eV": 3.7, "resistivity_times_mean_free_path_along_best_axis_1e-16_ohm_m2": 11.2, "resistivity_times_mean_free_path_along_worst_axis_1e-16_ohm_m2": 40.8}, "ground_state": {"method": "r²SCAN", "program": "dft", "energy_above_hull_meV_per_atom": 53, "magnetic_order": "none"}, "notes_on_the_results": {"notes": ["The plasma frequency is 3.70 eV along b, 2.69 at 2° from the normal to the bc plane and 1.70 at 2° from c, with a root mean square of 2.82. On their own k-mesh, these sums have 0.82 states per eV and atom at the Fermi level.", "The resistivity times λ is 11.2 × 10⁻¹⁶ Ω m² along b, 17.1 at 4° from the normal to the bc plane and 40.8 at 4° from c, with a harmonic mean of 17.4."]}, "run_times": {"this_property": ["r²SCAN single point with band energies, 8 runs (12 atoms, 200 k-points): from 12 s (bands at 112 k-points) to 49 s (bands at 1,059 k-points) on 16 vCPUs (AMD EPYC), summing to 4.1 min.", "BoltzTraP2, band interpolation and Boltzmann transport, 4 runs (12 atoms, 8 bands): from 3 s (296 irreducible k-points) to 20 s (2,118 irreducible k-points) on 4 vCPUs (AMD EPYC), summing to 32 s.", "Together these used 67 vCPU-minutes."]}}